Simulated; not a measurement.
{"subject": "Diffusion of one Au adatom on hydroxylated α-Al₂O₃(0001), with 15.3 bridging OH per nm²", "series": ["Adatoms on hydroxylated α-Al₂O₃(0001), with 15.3 bridging OH per nm², in which the adatom changes"], "substrate": "The cell has Al₄₉H₂₁O₈₄ and one adatom, in 12.58 × 12.58 Å at 120°, and is 23.0 Å high. The slab was cut from the bulk crystal, with 4 Al–O₃–Al layers, of which the lowest is held. Each outer Al was replaced by three H. Its back is bare. Its lattice constants are r²SCAN+rVV10's. Its hydroxyls are in one of three equivalent ordered patterns, so any difference between directions belongs to that pattern, and not to the threefold crystal. The clean slab was relaxed in each semilocal method, also from one random shake, which found nothing lower by over 0.02 eV.", "method": {"r²SCAN+rVV10": "Plane-wave PAW in the DFT code, with a cutoff of 570 eV (the middle of a smooth one), 2 × 2 k-points centred on Γ, Gaussian smearing of 0.01 eV extrapolated to zero, and a dipole correction. Spin is collinear, with a free moment. Each site and saddle is converged to 0.03 eV/Å on DFT's own forces, and each saddle's DFT curvature along its path is negative or nearly zero, unless a doubt says otherwise. Forces had an SCF tolerance of 1e-6 eV an atom, which is looser than the default. Each energy had the default, and the program's search for lower electronic states.", "rev-vdW-DF2": "Converged in the same way in the same cell, with a cutoff of 510 eV. Its points began at r²SCAN+rVV10's, and it had no search of its own for other sites or paths.", "PBEsol": "Converged in the same way in the same cell, with a cutoff of 510 eV. Its points began at r²SCAN+rVV10's, and it had no search of its own for other sites or paths.", "HSE06+D3(BJ)": "Single points on r²SCAN+rVV10's structures, at 510 eV, with the search for lower electronic states. D3 has its published weights, under which its coefficients can jump along a path, so the barriers are HSE06's without it. Only each route's highest saddle was repeated.", "search": "The learned potential PET-MAD-S v1.6.0, corrected to this case's 76 r²SCAN+rVV10 points, proposed the structures. From 16 unlike places it found 2 sites and traced 4 paths between sites. Exchange with the surface's atoms isn't covered. Every energy here is DFT's, but which sites a saddle joins, and the stability of each point in other directions, rest on that corrected potential. Two uncorrected potentials also relaxed starts on and between the surface's caps. DFT tried 4 proposals of theirs, which gave no site under the lowest until then. One more round let routes stop at minima beneath the surface that lie above the lowest site, and gave no clearly lower route on the corrected potential.", "left_out": "The energies have no zero-point or thermal part, and no spin–orbit coupling. The cell is neutral, and the surface has no defects but those named."}, "known_errors": ["Against 87 measured barriers on flat faces, mostly of metals, r²SCAN+rVV10's median error is 26% (0.08 eV), more often too high than too low, which misses our mark of 20%. Between cases that share an adatom or a substrate and differ by over 0.1 eV, it has the right order in 169 of 186 pairs, with a mean error of 47% of the mean difference. The measurements have errors too, and those of different laboratories sometimes differ severalfold. Only 9 of them aren't on metals (Ge(001), Si(001), TiO2(110), graphene), and there the median error is 31% (0.09 eV), or 26% in PBEsol.", "Against 26 measured adsorption energies of metal atoms, nearly all on metals, r²SCAN+rVV10's median error is 26% (0.53 eV; always guessing the measured median gives 15%), and it binds too strongly in 21. That misses our mark of 10%.", "A harder search from other starts, begun on another potential, was made for 19 random cases of this sort (4 slower ones, on the less symmetric faces above all, had not ended, and may do worse). It changed 1 of 18 barriers by over 0.03 eV (+0.12 eV), and 3 more had a value in only one of the searches. Rearranged structures are only met by chance, and it met one over 0.1 eV below the usual search's lowest in 4 of those cases. In one its lowest site was 0.1 eV (3%) lower.", "Thicker or wider slabs of this sort weren't tried with an adatom."], "meanings": "An adsorption energy is from the clean slab and the free atom, and is negative where the atom binds. A barrier for hopping is the highest saddle on the lowest route that was found from the adatom's lowest site to a copy of it, less that site's energy. A structure counts as rearranged, and not as a site, if an atom of the slab has left its place, or if the adatom lies over 2 Å below where it would touch the slab from above (by covalent radii). Hydrogen isn't counted in that height, and at a site the hydrogens may have turned, and one may have left its atom, by up to 4.2 Å.", "doubts": ["Some of these results are doubtful; see the notes after them."], "energies_eV": {"barrier for hopping, in the easiest direction": {"r²SCAN+rVV10": 0.44, "rev-vdW-DF2": 0.399, "PBEsol": 0.419, "HSE06": 0.33}, "barrier for hopping, in any other direction": {"r²SCAN+rVV10": 0.643, "rev-vdW-DF2": 0.515, "PBEsol": 0.589, "HSE06": 0.394}, "adsorption energy": {"r²SCAN+rVV10": -1.022, "rev-vdW-DF2": -0.817, "PBEsol": -0.849, "HSE06+D3(BJ)": -0.782}, "adsorption energy in a structure with a surface bond to H opened": {"r²SCAN+rVV10": -0.288, "rev-vdW-DF2": -0.1, "PBEsol": -0.152}}, "agreement_between_methods": ["The barrier for hopping spans 0.110 eV among these 4 methods, or 28% of their mean size.", "The adsorption energy spans 0.240 eV among these 4 methods, or 28% of their mean size.", "The adsorption energy in a structure with a surface bond to H opened spans 0.188 eV among these 3 methods, or 104% of their mean size.", "They agree on the sign of each energy that more than one of them gives."], "rates_per_second": {"about": "At 25, 100, 250 and 400 °C, for crossing one copy of that saddle from the site that its barrier counts from, by transition-state theory with no tunnelling or recrossing. Every method takes r²SCAN+rVV10's prefactors, which treat the adatom alone, on a held slab, as a quantum harmonic oscillator. The prefactors haven't been checked against measurements, and an error of 0.1 eV in a barrier changes a rate 49-fold at 25 °C and 5.6-fold at 400 °C.", "hopping, in the easiest direction": {"prefactor": "1.9e12, 1.9e12, 1.9e12, 1.9e12 (from vibrations of 0.8, 1.0 and 2.8 THz at the site, and 0.7 and 1.7 THz across the saddle)", "r²SCAN+rVV10": "7.0e4, 2.2e6, 1.1e8, 9.7e8", "rev-vdW-DF2": "3.5e5, 7.8e6, 2.7e8, 2.0e9", "PBEsol": "1.6e5, 4.2e6, 1.8e8, 1.4e9", "HSE06": "5.1e6, 6.7e7, 1.3e9, 6.5e9", "fastest_over_slowest": "72, 31, 11, 6.7"}, "hopping, in any other direction": {"prefactor": "2.4e12, 2.4e12, 2.4e12, 2.4e12 (from vibrations of 0.8, 1.0 and 2.8 THz at the site, and 0.7 and 1.3 THz across the saddle)", "r²SCAN+rVV10": "3.2e1, 5.0e3, 1.5e6, 3.7e7", "rev-vdW-DF2": "4.7e3, 2.7e5, 2.6e7, 3.3e8", "PBEsol": "2.7e2, 2.7e4, 5.1e6, 9.3e7", "HSE06": "5.3e5, 1.1e7, 3.8e8, 2.7e9", "fastest_over_slowest": "1.6e4, 2.3e3, 2.5e2, 73"}}, "routes_in_r²SCAN+rVV10": {"barrier for hopping, in the easiest direction": "On the corrected potential the route has 2 moves, of 2.6 and 2.4 Å, and advances by (3.6, 3.1) Å.", "barrier for hopping, in any other direction": "On the corrected potential the route has 2 moves, of 2.4 and 4.8 Å, and advances by (-4.5, 1.6) Å."}, "sites_and_saddles_in_r²SCAN+rVV10": {"lowest site": {"nearest_neighbours_A": "1 O at 2.23", "height_over_the_clean_slab's_outermost_atom_A": 1.34, "most_displaced_atom_of_the_slab_but_any_H_that_keeps_its_bond": "O, by 0.08 Å", "adatom's_Bader_charge_e": -0.14, "adatom's_Hirshfeld_moment_muB": 0.79, "cell's_moment_muB": 1.0, "highest_filled_and_lowest_empty_level_at_the_sampled_k_points_from_the_vacuum_eV": {"r²SCAN+rVV10": [-5.06, -3.48], "HSE06+D3(BJ)": [-5.06, -3.02]}, "atoms_around_the_adatom_A": "Au 0.00 0.00 0.00; O 0.31 0.10 -2.20; H -2.12 -0.14 -1.33; H -1.11 1.85 -1.33; H 1.07 0.73 -2.24; H -0.13 -2.80 -1.35; H 2.33 -1.68 -1.33; O -2.29 -0.35 -2.26; O -1.39 2.09 -2.23; O -0.48 -2.56 -2.21; Al 0.66 -1.47 -3.12; H 1.45 2.93 -1.33; O 2.19 -1.92 -2.24; Al -1.16 0.63 -3.45; H 3.43 0.29 -1.35; O 1.29 2.74 -2.25; O 3.10 0.54 -2.21; H -2.60 -2.42 -2.16"}, "saddle of the hop in the easiest direction": {"energy_over_the_lowest_site_eV": 0.44, "nearest_neighbours_A": "1 H at 2.50, 1 H at 2.51, 1 O at 2.61, 1 H at 2.67, 1 H at 2.70, 1 O at 2.83", "height_over_the_clean_slab's_outermost_atom_A": 1.42, "most_displaced_atom_of_the_slab_but_any_H_that_keeps_its_bond": "O, by 0.09 Å", "adatom's_Bader_charge_e": -0.08, "adatom's_Hirshfeld_moment_muB": 0.81, "cell's_moment_muB": 1.0, "highest_filled_and_lowest_empty_level_at_the_sampled_k_points_from_the_vacuum_eV": {"r²SCAN+rVV10": [-5.24, -4.02], "HSE06+D3(BJ)": [-5.25, -3.52]}, "adatom's_rough_share_of_the_motion_along_the_path": 0.8, "atoms_around_the_adatom_A": "Au 0.00 0.00 0.00; H -0.85 0.11 -2.35; H 1.93 -0.51 -1.53; O 1.37 -0.13 -2.22; H -0.33 2.24 -1.41; H 0.51 -2.24 -1.42; O -1.55 -0.56 -2.30; O -0.51 2.08 -2.34; H -2.81 1.17 -1.45; O 0.38 -2.55 -2.32; O 2.03 2.54 -2.27; Al -1.15 -2.10 -3.18; Al 2.44 1.03 -3.17; Al 1.56 -1.61 -3.52; O -3.19 1.44 -2.29"}, "saddle of the hop in another direction": {"energy_over_the_lowest_site_eV": 0.643, "nearest_neighbours_A": "1 H at 2.26, 1 H at 2.35, 1 O at 2.98, 1 O at 3.11, 1 H at 3.25, 1 O at 3.52, 1 O at 3.60, 1 Al at 3.67", "height_over_the_clean_slab's_outermost_atom_A": 1.8, "most_displaced_atom_of_the_slab_but_any_H_that_keeps_its_bond": "O, by 0.04 Å", "adatom's_Bader_charge_e": -0.02, "adatom's_Hirshfeld_moment_muB": 0.83, "cell's_moment_muB": 1.0, "highest_filled_and_lowest_empty_level_at_the_sampled_k_points_from_the_vacuum_eV": {"r²SCAN+rVV10": [-5.75, -4.78], "HSE06+D3(BJ)": [-5.97, -4.25]}, "adatom's_rough_share_of_the_motion_along_the_path": 0.96, "atoms_around_the_adatom_A": "Au 0.00 0.00 0.00; H -1.20 -0.57 -1.82; H 1.39 0.56 -1.81; O 1.17 0.33 -2.72; O -1.53 -0.31 -2.69; H 0.87 -1.71 -2.62; O 0.11 -2.32 -2.65; O -0.78 2.33 -2.64; Al -0.38 0.82 -3.56; H -2.25 -2.53 -1.80; H -0.02 2.94 -2.61; H 2.44 2.52 -1.83"}, "other site 1": {"energy_over_the_lowest_site_eV": 0.415, "nearest_neighbours_A": "1 O at 2.38", "height_over_the_clean_slab's_outermost_atom_A": 1.4, "most_displaced_atom_of_the_slab_but_any_H_that_keeps_its_bond": "O, by 0.16 Å", "adatom's_Bader_charge_e": -0.1, "adatom's_Hirshfeld_moment_muB": 0.81, "cell's_moment_muB": 1.0, "highest_filled_and_lowest_empty_level_at_the_sampled_k_points_from_the_vacuum_eV": {"r²SCAN+rVV10": [-5.1, -3.71]}, "atoms_around_the_adatom_A": "Au 0.00 0.00 0.00; O 0.89 -0.52 -2.14; H 1.53 -1.00 -1.59; H -0.86 1.84 -1.39; H -1.40 -0.31 -2.23; H -0.02 -2.59 -1.40; O -1.04 1.68 -2.33; O -2.11 -0.97 -2.26; O 1.50 2.15 -2.26; H -3.35 0.77 -1.42; O -0.14 -2.93 -2.29; Al 1.92 0.64 -3.15; H 3.61 0.40 -1.40; H 0.22 3.87 -1.43; O 3.46 0.15 -2.31; O 2.43 -2.52 -2.27; Al 1.03 -2.02 -3.52"}, "structure with a surface bond to H opened": {"found": "Apart from the search, by a relaxation that began with the atom inside such a bond. Here one O–H bond has gone from 0.96 to 3.52 Å, with that H 1.56 Å from the adatom. Any other method relaxed this structure.", "nearest_neighbours_A": "1 H at 1.56, 1 O at 2.00", "height_over_the_clean_slab's_outermost_atom_A": 1.11, "most_displaced_atom_of_the_slab_but_any_H_that_keeps_its_bond": "H, by 2.72 Å, with its neighbours 1 Au at 1.56 Å", "adatom's_Hirshfeld_moment_muB": 0.3, "atoms_around_the_adatom_A": "Au 0.00 0.00 0.00; H 0.24 -0.16 1.53; O 0.21 -0.11 -1.99; H -0.55 -2.27 -1.12; H -2.01 0.09 -1.94; H -1.50 2.35 -1.10; H 2.98 0.72 -1.10; O -1.65 2.07 -2.00; O 0.91 2.53 -1.97; Al 1.34 1.02 -2.88; O -0.75 -2.56 -2.01; O -2.71 -0.58 -1.96; O 1.78 -2.12 -1.98; H 2.52 -1.48 -1.93; O 2.85 0.52 -2.02; Al 0.42 -1.62 -3.21; H 1.65 3.15 -1.92"}}, "clean_surface": {"band_edges_on_a_Γ_centred_3x3_mesh_from_the_vacuum_eV": {"r²SCAN+rVV10": [-5.57, -0.57], "HSE06+D3(BJ)": [-6.32, -0.63]}, "the_same_at_the_k_points_of_the_adatom's_runs,_which_can_miss_the_edges": {"r²SCAN+rVV10": [-5.57, -0.57], "HSE06+D3(BJ)": [-6.32, -0.63]}}, "free_atom": {"moment_muB": {"r²SCAN+rVV10": 1.0, "rev-vdW-DF2": 1.0, "PBEsol": 1.0, "HSE06+D3(BJ)": 1.0}}, "notes_on_the_results": {"doubts": ["The search's lowest site opens no bond of the surface's caps. A separate start, with the atom inside one of the surface's bonds to H, ended with one O–H bond open, 0.73 eV higher in r²SCAN+rVV10. That is only a local minimum, and other such structures, which can be far lower, weren't sought."]}, "run_times": ["r²SCAN+rVV10 relaxation of a clean slab (154 atoms): 145 s on 16 vCPUs (AMD EPYC).", "search for sites and paths on the learned potential PET-MAD-S v1.6.0 (155 atoms): 301 s on 16 vCPUs (Intel Xeon).", "r²SCAN+rVV10 single points that steer the search in the DFT code, 22 runs (155 atoms): 98 to 647 s each on 16 vCPUs (AMD EPYC, AMD EPYC 9755, Intel Xeon).", "search for sites and paths on the learned potential PET-MAD-S v1.6.0, corrected to the DFT points so far, 8 runs (155 atoms): 228 to 2,253 s each on 16 vCPUs (AMD EPYC).", "r²SCAN+rVV10 points that settle a minimum, and its search for lower states, in the DFT code, 4 runs (155 atoms): 297 to 2,417 s each on 16 vCPUs (AMD EPYC, Intel Xeon).", "r²SCAN+rVV10 points that settle a saddle, and its search for lower states, in the DFT code, 7 runs (155 atoms): 372 to 1,103 s each on 16 vCPUs (AMD EPYC, Intel Xeon).", "search for sites between the caps, on the learned potential PET-MAD-S v1.6.0 (155 atoms): 204 s on 16 vCPUs (AMD EPYC).", "search for sites between the caps, on the learned potential PET-OMat-S v1.0.0 (155 atoms): 441 s on 16 vCPUs (AMD EPYC).", "r²SCAN+rVV10 single point of a clean slab, with the search for lower states, in the DFT code (154 atoms): 167 s on 16 vCPUs (AMD EPYC).", "r²SCAN+rVV10 states of a free atom in the DFT code (1 atoms): 41 s on 8 vCPUs (AMD EPYC).", "r²SCAN+rVV10 single point of a clean slab, for its band edges, in the DFT code (154 atoms): 8 s on one H200.", "rev-vdW-DF2 relaxation of a clean slab, 2 runs (154 atoms): 82 to 162 s each on 16 vCPUs (AMD EPYC, Intel Xeon).", "rev-vdW-DF2 points that settle a minimum, and its search for lower states, in the DFT code (155 atoms): 37 s on one H100.", "PBEsol relaxation of a clean slab, 2 runs (154 atoms): 75 to 232 s each on 16 vCPUs (Intel Xeon).", "PBEsol points that settle a minimum, and its search for lower states, in the DFT code (155 atoms): 33 s on one H100.", "r²SCAN+rVV10 single points for the adatom's vibrations in the DFT code, 3 runs (155 atoms): 420 to 909 s each on 16 vCPUs (Intel Xeon).", "rev-vdW-DF2 single point of a clean slab, with the search for lower states, in the DFT code (154 atoms): 185 s on 16 vCPUs (Intel Xeon).", "rev-vdW-DF2 states of a free atom in the DFT code (1 atoms): 26 s on 8 vCPUs (AMD EPYC).", "rev-vdW-DF2 points that settle a minimum, and its search for lower states, in the DFT code (155 atoms): 229 s on 16 vCPUs (AMD EPYC).", "rev-vdW-DF2 points that settle a saddle, and its search for lower states, in the DFT code, 3 runs (155 atoms): 331 to 1,301 s each on 16 vCPUs (AMD EPYC, Intel Xeon).", "PBEsol single point of a clean slab, with the search for lower states, in the DFT code (154 atoms): 157 s on 16 vCPUs (Intel Xeon).", "PBEsol states of a free atom in the DFT code (1 atoms): 11 s on 8 vCPUs (AMD EPYC).", "PBEsol points that settle a minimum, and its search for lower states, in the DFT code (155 atoms): 427 s on 16 vCPUs (Intel Xeon).", "PBEsol points that settle a saddle, and its search for lower states, in the DFT code, 3 runs (155 atoms): 445 to 802 s each on 16 vCPUs (Intel Xeon).", "HSE06+D3(BJ) single point of a clean slab, with the search for lower states, in the DFT code (154 atoms): 50 s on one H100.", "HSE06+D3(BJ) states of a free atom in the DFT code (1 atoms): 36 s on 8 vCPUs (AMD EPYC).", "HSE06+D3(BJ) single point of a clean slab, for its band edges, in the DFT code (154 atoms): 14 s on one H100.", "HSE06+D3(BJ) single points, with the search for lower states, in the DFT code (155 atoms): 113 s on one H100."]}